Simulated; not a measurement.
{"formula": "C9H12CuN4O6", "space_group": "P-1", "property": "relaxed structure and formation energy", "method": {"name": "r²SCAN+rVV10", "program": "dft", "known_error": "On molecular and organic crystals with hydrogen in our tests, none with a Hubbard U, it put 14 formation energies 0.1 eV per atom below their measured enthalpies, and made volumes 5% too small, on average. Its competing phases and elements may have used any of our builds. Put on one zero, their energies agreed within 0.13 meV per atom in nine of ten, but about one magnetic run in fifty ended in another state."}, "notes": ["The hull is built from a list of measured and predicted phases of these elements, in the same method. Most of those were relaxed by a learned potential and then loosely by DFT, which in a few left the potential's cell as it was.", "In our tests the cohesive energies of 22 transition metals missed by 0.4 eV per atom on average, and a compound carries its elements' errors in proportion.", "The formation energy leaves out zero-point energy, which matters with so much hydrogen.", "The cohesive energy is relative to free atoms, and not to free molecules.", "An organic compound can lie far above the hull and still keep, since its bonds change only over high barriers.", "The groups are judged by their atoms' distances, and leave out bonds to metals.", "A label such as C1 counts that element's sites, in the structure's order.", "The formation energy is relative to fcc Cu, graphite, O₂ molecules, N₂ molecules and H₂ molecules.", "Our list of phases has no other structure of this formula, so none was compared.", "r²SCAN binds monovalent Cu in oxides too weakly against divalent Cu and the metal, by about 0.1 eV for each Cu atom in our test against measurement. So it makes Cu₂O unstable against CuO and Cu, though the real one is stable.", "Without a U, the gap in r²SCAN+rVV10 of a compound with moments on an open d shell can be several times too narrow.", "r²SCAN+rVV10 can choose the wrong magnetic order, or give one to a crystal that really has none."], "caution": "Some of these results are doubtful; see the notes after them.", "values": {"formation_energy_eV_per_atom": -0.45, "energy_above_hull_meV_per_atom": 192, "cohesive_energy_eV_per_atom": 4.76, "band_gap_eV": 1.91, "gap_is_direct": false, "least_direct_gap_eV": 2.02, "density_g_per_cm3": 1.86, "volume_Å3_per_atom": 9.36, "magnetic_order": "ferromagnetic", "kind_of_order_is_decided_in_this_method": false, "net_moment_μB_per_formula_unit": 1.0, "covalent_groups_of_non_metals_per_formula_unit": {"C7H8N4": 1, "C2O4": 1, "H2O": 2}, "dimensions_of_bonding": 0, "is_polar": false, "nearest_neighbours_Å": {"O–H": 0.97, "C–H": 1.08, "C–O": 1.23, "C–N": 1.32, "Cu–N": 1.97}, "neighbours": {"Cu": "2 N at 1.97 Å and 3 O (2 at 1.97 and 1 at 2.21 Å) [CuN₂O₃ square pyramid]", "C1, C2, C7 and C9": "1 H at 1.08 Å, 1 C at 1.36 Å and 1 N at 1.37 to 1.38 Å (C–C–N 106 to 109°)", "C3 and C4": "2 O at 1.23 to 1.28 Å (126° apart) and 1 C at 1.55 Å", "C5 and C8": "1 H at 1.08 Å and 2 N at 1.32 to 1.35 Å (N–C–N 110°)", "C6": "2 H at 1.09 Å (110° apart) and 2 N at 1.45 Å (N–C–N 111°)", "O1 and O2": "1 C at 1.28 Å and 1 Cu at 1.97 Å (C–O–Cu 113 to 114°)", "O3 and O5": "1 C at 1.23 Å", "O4": "2 H at 0.97 and 0.98 Å (107° apart) and 1 Cu at 2.21 Å", "O6": "2 H at 0.97 and 0.98 Å (105° apart)", "N1 and N3": "2 C at 1.32 to 1.38 Å (107° apart) and 1 Cu at 1.97 Å", "N2 and N4": "3 C at 1.35 to 1.45 Å", "H1, H2, H4, H5, H8, H9, H10 and H12": "1 C at 1.08 to 1.09 Å", "H3, H6, H7 and H11": "1 O at 0.97 to 0.98 Å, facing 1 O at 1.78 to 1.83 Å (O–H···O 165 to 171°)"}, "lowest_mixture_of_other_formulas": [{"formula": "NH4HCO3", "space_group": "Pccn", "share_of_atoms": 0.469, "formation_energy_eV_per_atom": -0.965, "structure_is_from": "the Materials Project"}, {"formula": "NH4CH2O2N", "space_group": "Ibam", "share_of_atoms": 0.258, "formation_energy_eV_per_atom": -0.731, "structure_is_from": "the Materials Project"}, {"formula": "C", "share_of_atoms": 0.211}, {"formula": "N2", "space_group": "P4_2/mnm", "share_of_atoms": 0.031, "formation_energy_eV_per_atom": -0.047, "structure_is_from": "the Materials Project"}, {"formula": "Cu", "share_of_atoms": 0.031}], "energy_above_that_mixture_meV_per_atom": 192}, "structure": {"cell": {"a": 7.769, "b": 9.419, "c": 9.493, "alpha": 116, "beta": 100.87, "gamma": 96.16}, "sites": [["Cu", "2i", 0.1269, 0.2797, 0.0461], ["C", "2i", -0.0168, 0.5143, 0.3079], ["C", "2i", 0.0418, 0.6637, 0.439], ["C", "2i", 0.0708, 0.9389, 0.2626], ["C", "2i", 0.194, 0.8248, 0.1864], ["C", "2i", 0.2737, 0.5707, 0.3579], ["C", "2i", 0.3438, 0.8488, 0.5944], ["C", "2i", 0.3733, 0.8207, 0.8495], ["C", "2i", 0.3947, 0.2042, 0.2556], ["C", "2i", 0.5038, 0.7838, 0.9377], ["O", "2i", 0.0821, 0.0867, 0.8327], ["O", "2i", 0.1216, 0.7133, 0.0405], ["O", "2i", 0.1266, 0.0461, 0.4049], ["O", "2i", 0.2768, 0.4449, 0.9813], ["O", "2i", 0.3488, 0.8469, 0.265], ["O", "2i", 0.3632, 0.2898, 0.6902], ["N", "2i", 0.1289, 0.4573, 0.2584], ["N", "2i", 0.2255, 0.6979, 0.4687], ["N", "2i", 0.3522, 0.2306, 0.1289], ["N", "2i", 0.44, 0.8284, 0.7281], ["H", "2i", 0.026, 0.2488, 0.4886], ["H", "2i", 0.1519, 0.5549, 0.7535], ["H", "2i", 0.2237, 0.5367, 0.9908], ["H", "2i", 0.2438, 0.8463, 0.8632], ["H", "2i", 0.2616, 0.9374, 0.6384], ["H", "2i", 0.3005, 0.3955, 0.8739], ["H", "2i", 0.2818, 0.1934, 0.6003], ["H", "2i", 0.313, 0.2071, 0.3366], ["H", "2i", 0.4098, 0.5685, 0.3484], ["H", "2i", 0.4408, 0.8909, 0.5446], ["H", "2i", 0.4698, 0.2532, 0.7218], ["H", "2i", 0.5044, 0.7682, 0.0435]], "relaxed_in": "r²SCAN+rVV10", "before_relaxation": {"source": "a measured one from the Crystallography Open Database", "space_group": "P-1", "cell": {"a": 7.97, "b": 9.77, "c": 9.913, "alpha": 117.96, "beta": 104.58, "gamma": 91.77}, "sites": [["Cu", "2i", 0.1336, 0.2809, 0.0401], ["C", "2i", 0.0019, 0.5079, 0.3083], ["C", "2i", 0.0527, 0.6515, 0.4393], ["C", "2i", 0.0674, 0.9537, 0.2509], ["C", "2i", 0.1908, 0.8376, 0.185], ["C", "2i", 0.2723, 0.5815, 0.3413], ["C", "2i", 0.3366, 0.8452, 0.5894], ["C", "2i", 0.3671, 0.8231, 0.8379], ["C", "2i", 0.407, 0.2121, 0.2547], ["C", "2i", 0.4941, 0.7855, 0.9273], ["O", "2i", 0.0884, 0.082, 0.8403], ["O", "2i", 0.118, 0.7196, 0.0468], ["O", "2i", 0.1263, 0.0719, 0.3829], ["O", "2i", 0.261, 0.4324, 0.9689], ["O", "2i", 0.3453, 0.8662, 0.2644], ["O", "2i", 0.3616, 0.2745, 0.6875], ["N", "2i", 0.1404, 0.4638, 0.2472], ["N", "2i", 0.2255, 0.6982, 0.4592], ["N", "2i", 0.3642, 0.2364, 0.1309], ["N", "2i", 0.4306, 0.8245, 0.7231], ["H", "2i", 0.0155, 0.2923, 0.4966], ["H", "2i", 0.1099, 0.5524, 0.7345], ["H", "2i", 0.2271, 0.5192, 0.9866], ["H", "2i", 0.2578, 0.8439, 0.8519], ["H", "2i", 0.2644, 0.9254, 0.625], ["H", "2i", 0.2795, 0.388, 0.8783], ["H", "2i", 0.2946, 0.1988, 0.6003], ["H", "2i", 0.335, 0.2192, 0.3176], ["H", "2i", 0.3836, 0.5838, 0.328], ["H", "2i", 0.4205, 0.8803, 0.5514], ["H", "2i", 0.444, 0.231, 0.7151], ["H", "2i", 0.4866, 0.7759, 0.0147]]}}, "measured": ["Measured at 298 K: a = 7.970 Å, b = 9.770 Å, c = 9.913 Å, α = 117.96°, β = 104.58° and γ = 91.77° (Acta Crystallographica E, 2007; COD 2215803). The relaxed volume is 7.8% smaller. In the measured cell, the relaxed fractional coordinates put the farthest atom 0.41 Å from its measured place."], "notes_on_the_results": {"notes": ["DFT reaches this structure both by itself and after a learned potential has taken the relaxation's first steps. No distortion of lower symmetry was looked for, except any that an order of spins or orbitals brings, so the crystal may be unstable against one.", "The lowest orders that were compared lie within 1 meV per magnetic atom of each other, so in this method the crystal would order only below about 10 K, if at all, unless other pairs of spins couple more strongly.", "Its volume ends 8% smaller than in the measured structure from which it began. The calculation leaves out thermal and zero-point expansion.", "The strongest bonds, judged by their lengths, form separate Cu₂C₁₈O₁₀N₈H₂₀ and H₂O groups, and the shortest contact between those is O–H at 1.78 Å. Between atoms other than H it is O–O at 2.75 Å.", "The magnetic order is undecided, since the lowest states are too close to rank with confidence.", "The band gap runs from the top of the valence bands at the zone-boundary point k = (0, 0.5, −0.5) in the majority spin to the bottom of the conduction bands at the zone-boundary point k = (0.5, 0, −0.5) in the other. The least direct gap within one spin lies at the zone-boundary point k = (0.5, 0, −0.5). Here k is in the reciprocal axes of the conventional cell."]}, "run_times": {"relaxation_and_ground_state": ["The learned potential PET-MAD, first guess at the structure, which DFT may not use (64 atoms): 56 s on 4 vCPUs (AMD EPYC).", "r²SCAN+rVV10 single point, 31 runs: from 8 s (64 atoms, 12 k-points, light settings) to 57 s (64 atoms, 36 k-points, spin-polarised, light settings) on 16 vCPUs, summing to 10 min.", "r²SCAN+rVV10 relaxation, 8 runs (spin-polarised): from 11 s (64 atoms, 12 k-points, 2 steps) to 2.6 min (128 atoms, 12 k-points, 15 steps) on 16 vCPUs, summing to 9.6 min.", "r²SCAN+rVV10 single point with band energies, 2 runs (64 atoms, 80 k-points, spin-polarised): 70 s (bands at 38 k-points) and 88 s (bands at 79 k-points) on 16 vCPUs (AMD EPYC).", "Together these used 6.0 vCPU-hours."]}}